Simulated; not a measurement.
{"material": "amorphous SiO₂/largely crystalline HfO₂ with an oxide layer of 75% Ba and 25% Ta", "family": "dipole layers between amorphous silica and largely crystalline hafnia", "design": {"dopant": "Ta", "codopant": "Ba", "share": 75}, "added_cations_1e14_per_cm2": {"Ba": 5.44, "Ta": 1.81}, "method": "Learned potentials made this structure. NEP89 quenched the two films, and PET-MAD relaxed them, and then, with every mass set to 25 u, melted the middle of the stack at 5000 K, held it at 3200 K for 4.5 ps, cooled it to 1400 K in 9 ps and then to 100 K, and relaxed it. r²SCAN at 500 eV (PAW, Γ point, dipole correction) then relaxed it for up to 12 steps, towards 0.12 eV/Å. Atoms tagged 0 stayed where the potentials put them, and those tagged 2 moved as one body. The undoped stacks' and crystalline oxides' values were calculated beforehand in the DFT code, with the same PAW files. A threshold shift is the vacuum step of a blank, which is the same stack with a layer of HfO₂, less this stack's.", "check_against_measurements": "This method missed its check: for six elements, differences between mean shifts were 0.32 V off, where 0.25 was allowed and predicting no change gives 0.44. That supports a large change's direction, and not its size. The other quantities are unchecked. No measured shift was compared for Ba.", "limits": "There is no silicon channel, gate metal or fixed charge, and the layer was put at the interface by hand. The potentials have no explicit long-range electrostatics. PET-MAD's energies favour large dipoles more than r²SCAN's do, so it probably exaggerates differences between layers. The slab's free faces can set its gap. The melt's height is fixed by an assumed volume for each oxide, which the added thickness mostly repeats.", "note": "This is one small glass. Its step scatters from glass to glass by 0.6 to 1.2 V, depending on the layer, so only the mean of many is a prediction. A state's shares are as the DFT code divides it among the atoms, and another division would give other shares.", "zero_of_the_shifts": "The blank only adds HfO₂ to HfO₂, which should shift nothing, yet its vacuum step lies 0.26 ± 0.05 V from that of the stack with no layer, for an unknown cause. So the zero of these shifts is unsure by about that much, and those from the blank were mostly more negative than the measured ones.", "threshold_shift_of_all_cells_V": {"mean": -1.09, "standard_error": 0.079, "cells": 127, "mean_from_the_stack_with_no_layer": -0.825}, "r2SCAN": {"vacuum_step_hafnia_less_silica_eV": 0.024, "slab_gap_eV": 3.718, "highest_filled_state_shares": {"O": 0.94, "Si": 0.0, "Hf": 0.04, "Ba": 0.02, "Ta": 0.0}, "lowest_empty_state_shares": {"O": 0.62, "Si": 0.34, "Hf": 0.0, "Ba": 0.03, "Ta": 0.01}, "threshold_shift_V": -1.253, "largest_force_left_eV_per_angstrom": 0.097, "dopants": {"Ba": {"effective_coordination_number": 4.53, "oxygen_bond_angstrom": 2.652, "share_of_its_oxygens_on_Si": 0.42, "share_of_its_oxygens_on_Hf": 0.42}, "Ta": {"effective_coordination_number": 4.43, "oxygen_bond_angstrom": 1.916, "share_of_its_oxygens_on_Si": 0.2, "share_of_its_oxygens_on_Hf": 0.5}}, "Si_O_Si_bridges": 43, "oxygens_on_one_Si": 9, "O_O_bonds": 0}, "structure_from_the_learned_potentials": {"cell_angstrom": [10.5, 10.5, 30.0], "elements": "O Si O O Si Si O O O O O Si O Si O Si O O Si O O O O Si Si O Si O Si O Si O O O Si Si O O Si O O O Si O Si O Si Si Si O O O Si Si O O O Si O O O O O O O Si O O O O O O O O O Hf Hf O O O O O O O O Hf O O O O O O O Hf O O O O O O Hf Hf O O O O Hf O Hf Hf O O O Hf Hf O O O O Hf O O O Hf O Hf O O O Hf Hf Hf O Hf O Hf O Hf Hf Hf Hf O O Hf O Ba O Ba O Ta O Ba Ba O O Ba O Ta Ba O O O O", "tags": "1000001100100110001011011011110010101011100100010011000011100010000010102122111222221221122212122111122111111221111212211121222222222211112211111111111111111111111", "positions_angstrom": [[8.386, 9.461, 9.735], [5.124, 1.172, 6.32], [5.323, 3.706, 8.658], [8.865, 1.651, 6.023], [7.66, 2.62, 6.542], [10.136, 1.412, 6.993], [10.156, 0.892, 14.86], [4.059, 0.446, 10.314], [8.237, 4.099, 6.29], [4.528, 6.225, 8.664], [0.308, 7.55, 12.778], [8.641, 9.618, 8.15], [7.549, 8.554, 5.298], [3.608, 0.656, 13.411], [4.77, 5.006, 12.095], [0.167, 6.698, 8.684], [8.772, 8.165, 7.448], [3.753, 8.69, 9.125], [2.983, 10.051, 9.504], [9.89, 0.076, 7.871], [0.757, 1.744, 10.317], [4.926, 1.355, 12.625], [0.75, 8.021, 7.888], [0.821, 6.472, 11.671], [1.123, 0.549, 11.443], [2.434, 0.303, 8.184], [7.208, 8.829, 10.654], [7.802, 7.888, 11.802], [3.292, 4.802, 11.558], [3.228, 4.307, 9.996], [5.025, 7.752, 8.709], [9.002, 6.321, 5.48], [6.212, 1.87, 10.399], [10.246, 2.674, 8.022], [9.674, 1.256, 13.383], [6.013, 2.256, 8.855], [10.259, 0.179, 12.227], [3.163, 4.462, 7.261], [10.163, 2.667, 9.638], [2.402, 3.785, 12.476], [6.308, 9.944, 11.398], [3.552, 1.296, 5.94], [1.809, 5.321, 6.958], [2.258, 0.969, 12.497], [9.44, 5.14, 6.508], [1.423, 5.681, 8.511], [2.34, 0.419, 6.574], [0.896, 3.904, 13.157], [8.935, 7.883, 5.839], [7.305, 10.165, 7.425], [1.71, 9.849, 10.496], [10.381, 2.667, 12.859], [4.047, 4.688, 8.653], [1.264, 8.144, 6.339], [5.156, 1.198, 7.958], [0.493, 4.634, 6.238], [6.213, 7.907, 9.781], [5.356, 0.738, 11.213], [9.079, 3.49, 10.323], [9.471, 5.82, 7.985], [0.996, 1.225, 6.168], [10.416, 8.448, 5.435], [0.199, 5.069, 12.194], [2.024, 6.709, 6.092], [6.22, 2.295, 5.83], [6.49, 9.203, 6.377], [7.465, 2.416, 8.146], [5.609, 8.139, 7.233], [0.054, 6.922, 10.276], [2.268, 9.375, 6.052], [8.092, 1.504, 13.279], [5.518, 10.246, 5.643], [4.41, 5.084, 24.652], [2.245, 5.37, 17.436], [6.895, 10.332, 22.884], [8.37, 3.333, 24.271], [9.191, 6.817, 20.558], [5.65, 8.605, 21.117], [6.941, 8.642, 16.982], [1.645, 3.33, 22.885], [4.412, 8.582, 24.648], [6.892, 3.334, 22.888], [9.617, 3.341, 22.684], [4.413, 1.583, 24.649], [8.268, 10.24, 18.738], [5.78, 5.084, 23.179], [4.37, 10.335, 22.692], [8.24, 5.898, 13.809], [5.544, 2.999, 19.011], [1.645, 6.83, 22.887], [1.97, 1.578, 24.699], [9.665, 1.585, 24.637], [8.322, 1.591, 20.461], [0.531, 5.08, 23.17], [0.244, 8.549, 21.07], [7.224, 8.584, 24.7], [1.97, 5.077, 24.7], [0.293, 1.648, 21.0], [0.631, 10.292, 19.12], [7.416, 1.69, 16.86], [1.483, 1.789, 19.23], [0.534, 8.579, 23.168], [4.366, 6.835, 22.693], [5.25, 5.125, 20.761], [5.091, 7.685, 18.819], [0.112, 3.416, 18.931], [7.089, 1.559, 18.735], [2.562, 3.635, 19.789], [3.769, 6.724, 17.331], [0.535, 1.579, 23.167], [7.225, 1.582, 24.698], [5.551, 1.544, 21.15], [1.654, 1.826, 17.3], [9.472, 10.313, 20.454], [4.324, 3.092, 20.532], [1.97, 8.581, 24.699], [2.632, 6.528, 19.816], [6.894, 6.832, 22.889], [1.647, 10.33, 22.882], [1.304, 5.125, 19.164], [0.224, 5.075, 21.024], [4.02, 6.686, 15.465], [9.663, 5.085, 24.644], [9.293, 3.398, 20.533], [9.665, 8.581, 24.64], [8.371, 6.831, 24.272], [4.365, 3.338, 22.694], [9.618, 6.834, 22.683], [7.223, 5.082, 24.702], [3.116, 3.329, 24.278], [8.371, 10.331, 24.269], [5.782, 1.582, 23.177], [9.621, 10.333, 22.683], [3.117, 10.329, 24.275], [8.272, 8.619, 20.547], [6.624, 4.948, 19.077], [3.25, 1.262, 20.05], [4.347, 7.104, 20.595], [3.117, 6.829, 24.278], [5.783, 8.583, 23.177], [4.552, 10.318, 20.579], [0.087, 6.858, 19.037], [8.034, 3.54, 18.749], [1.506, 8.41, 19.384], [5.745, 10.369, 18.961], [3.343, 3.624, 15.857], [7.627, 6.77, 18.988], [9.753, 2.978, 16.389], [3.512, 1.318, 14.851], [8.936, 7.488, 13.292], [2.457, 8.353, 17.633], [1.682, 10.159, 15.857], [7.467, 3.802, 12.29], [2.444, 6.283, 11.592], [8.585, 8.705, 14.527], [4.837, 7.316, 13.314], [5.236, 5.318, 17.722], [6.94, 8.668, 18.744], [6.823, 0.054, 15.138], [3.105, 8.877, 20.545], [3.873, 9.589, 13.516], [8.117, 5.057, 20.803], [1.014, 4.143, 14.713]]}, "structure_after_r2SCAN": {"cell_angstrom": [10.5, 10.5, 30.0], "elements": "O Si O O Si Si O O O O O Si O Si O Si O O Si O O O O Si Si O Si O Si O Si O O O Si Si O O Si O O O Si O Si O Si Si Si O O O Si Si O O O Si O O O O O O O Si O O O O O O O O O Hf Hf O O O O O O O O Hf O O O O O O O Hf O O O O O O Hf Hf O O O O Hf O Hf Hf O O O Hf Hf O O O O Hf O O O Hf O Hf O O O Hf Hf Hf O Hf O Hf O Hf Hf Hf Hf O O Hf O Ba O Ba O Ta O Ba Ba O O Ba O Ta Ba O O O O", "tags": "1000001100100110001011011011110010101011100100010011000011100010000010102122111222221221122212122111122111111221111212211121222222222211112211111111111111111111111", "positions_angstrom": [[8.352, 9.482, 9.736], [5.124, 1.172, 6.32], [5.323, 3.706, 8.658], [8.865, 1.651, 6.023], [7.66, 2.62, 6.542], [10.136, 1.412, 6.993], [9.64, 1.166, 14.789], [4.069, 0.439, 10.33], [8.237, 4.099, 6.29], [4.528, 6.225, 8.664], [0.222, 7.686, 12.764], [8.641, 9.618, 8.15], [7.549, 8.554, 5.298], [3.57, 0.897, 13.444], [4.686, 5.238, 12.106], [0.167, 6.698, 8.684], [8.772, 8.165, 7.448], [3.753, 8.69, 9.125], [2.979, 10.058, 9.523], [9.89, 0.076, 7.871], [0.732, 1.79, 10.305], [4.891, 1.522, 12.589], [0.75, 8.021, 7.888], [0.739, 6.618, 11.653], [1.093, 0.62, 11.452], [2.434, 0.303, 8.184], [7.191, 8.837, 10.679], [7.794, 7.851, 11.788], [3.223, 4.97, 11.551], [3.238, 4.366, 10.015], [5.025, 7.752, 8.709], [9.002, 6.321, 5.48], [6.213, 1.86, 10.385], [10.246, 2.674, 8.022], [9.481, 1.47, 13.222], [6.013, 2.256, 8.855], [10.217, 0.3, 12.242], [3.163, 4.462, 7.261], [10.143, 2.722, 9.635], [2.312, 3.963, 12.454], [6.289, 9.954, 11.442], [3.552, 1.296, 5.94], [1.809, 5.321, 6.958], [2.228, 1.074, 12.481], [9.44, 5.14, 6.508], [1.423, 5.681, 8.511], [2.34, 0.419, 6.574], [0.8, 4.068, 13.113], [8.935, 7.883, 5.839], [7.305, 10.165, 7.425], [1.696, 9.901, 10.519], [10.36, 2.791, 12.786], [4.047, 4.688, 8.653], [1.264, 8.144, 6.339], [5.156, 1.198, 7.958], [0.493, 4.634, 6.238], [6.207, 7.924, 9.78], [5.35, 0.768, 11.25], [9.073, 3.609, 10.258], [9.471, 5.82, 7.985], [0.996, 1.225, 6.168], [10.416, 8.448, 5.435], [0.091, 5.219, 12.143], [2.024, 6.709, 6.092], [6.22, 2.295, 5.83], [6.49, 9.203, 6.377], [7.465, 2.416, 8.146], [5.609, 8.139, 7.233], [-0.009, 7.022, 10.239], [2.268, 9.375, 6.052], [7.941, 1.73, 12.88], [5.518, 10.246, 5.643], [3.703, 5.638, 24.518], [1.578, 5.828, 17.305], [6.188, 10.887, 22.751], [7.662, 3.888, 24.138], [8.514, 7.346, 20.424], [4.979, 9.158, 20.97], [6.364, 9.096, 16.878], [0.938, 3.884, 22.752], [3.705, 9.136, 24.515], [6.185, 3.888, 22.755], [8.91, 3.896, 22.55], [3.706, 2.137, 24.515], [7.624, 10.789, 18.577], [5.073, 5.638, 23.045], [3.663, 10.889, 22.558], [8.175, 5.866, 13.871], [4.859, 3.513, 18.838], [0.938, 7.384, 22.754], [1.263, 2.132, 24.565], [8.958, 2.139, 24.504], [7.642, 2.13, 20.299], [-0.176, 5.635, 23.037], [-0.452, 9.087, 20.929], [6.517, 9.138, 24.566], [1.262, 5.632, 24.567], [-0.395, 2.198, 20.865], [-0.022, 10.837, 19.008], [6.878, 2.238, 16.669], [0.824, 2.321, 19.121], [-0.173, 9.133, 23.035], [3.659, 7.39, 22.56], [4.566, 5.658, 20.615], [4.419, 8.213, 18.681], [-0.55, 3.935, 18.777], [6.46, 2.11, 18.534], [1.884, 4.17, 19.688], [3.071, 7.207, 17.224], [-0.172, 2.134, 23.034], [6.518, 2.136, 24.565], [4.872, 2.094, 21.014], [1.103, 2.325, 17.196], [8.805, 10.867, 20.31], [3.662, 3.636, 20.398], [1.263, 9.135, 24.566], [1.966, 7.056, 19.668], [6.187, 7.387, 22.756], [0.94, 10.885, 22.749], [0.632, 5.654, 19.036], [-0.47, 5.623, 20.879], [3.342, 7.173, 15.368], [8.956, 5.64, 24.511], [8.618, 3.936, 20.397], [8.958, 9.136, 24.506], [7.664, 7.386, 24.139], [3.658, 3.893, 22.56], [8.91, 7.388, 22.55], [6.516, 5.637, 24.568], [2.408, 3.883, 24.144], [7.664, 10.886, 24.136], [5.075, 2.137, 23.044], [8.914, 10.888, 22.55], [2.41, 10.883, 24.141], [7.591, 9.168, 20.375], [5.953, 5.482, 18.959], [2.599, 1.805, 19.891], [3.668, 7.659, 20.462], [2.41, 7.383, 24.144], [5.076, 9.138, 23.043], [3.892, 10.873, 20.446], [-0.587, 7.388, 18.901], [7.362, 4.085, 18.615], [0.83, 8.943, 19.269], [5.096, 10.911, 18.819], [3.017, 3.906, 16.106], [6.947, 7.295, 18.895], [9.297, 3.537, 16.186], [3.343, 1.675, 14.804], [8.862, 7.464, 13.337], [1.788, 8.857, 17.52], [1.322, 10.658, 15.754], [7.259, 4.043, 12.081], [2.351, 6.424, 11.52], [8.395, 8.703, 14.504], [4.733, 7.535, 13.508], [4.579, 5.832, 17.577], [6.289, 9.206, 18.644], [6.847, 0.357, 15.035], [2.44, 9.417, 20.401], [3.935, 9.857, 13.608], [7.432, 5.583, 20.684], [0.828, 4.358, 14.658]]}, "run_times": ["melt and quench of 2 cells with the learned potential PET-MAD, 64 runs (163 atoms): 2,052 to 5,131 s each on 4 vCPUs (AMD EPYC, Intel Xeon).", "r²SCAN relaxation, 128 runs (163 atoms): 124 to 1,197 s each on 16 vCPUs (AMD EPYC, Intel Xeon).", "HSE06 single point, 4 runs (163 atoms): 412 to 1,347 s each on 16 vCPUs (AMD EPYC, Intel Xeon)."]}